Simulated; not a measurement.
{"formula": "CrNi2Pt", "space_group": "I-4m2", "property": "plasma frequency and Fermi velocity", "method": {"name": "r²SCAN", "program": "The DFT code and BoltzTraP2 26.3.1", "known_error": "In our tests on 28 metals, its plasma frequencies missed the measured ones by 13% in the median and were mostly too high, most of all in the magnets Fe and FeSn, at 1.7 and 2.6 times the measured."}, "notes": ["BoltzTraP2 interpolated the bands from 495 irreducible k-points. The sums over the Fermi surface are at 300 K, without spin–orbit coupling. The plasma frequency is Drude's, unscreened. All electrons are taken to have one mean free path λ, which isn't calculated. Correlations that make electrons heavier are left out.", "These are the figures of the magnetic order that is given, and can change much with that order.", "The remaining notes are on the crystal's structure and ground state.", "r²SCAN puts the magnetic metals Cr, Fe and Co too low in energy beside many of their compounds, so one that has been made can seem unstable, most of all where that element is among its competing phases.", "r²SCAN can give a metal moments that are too large, or that the real one lacks, and can choose the wrong order."], "values": {"plasma_frequency_eV": 3.89, "rms_fermi_velocity_1e5_m_per_s": 2.73, "resistivity_times_mean_free_path_1e-16_ohm_m2": 9.47, "lowest_plasma_frequency_eV": 3.3, "highest_plasma_frequency_eV": 4.15, "resistivity_times_mean_free_path_along_best_axis_1e-16_ohm_m2": 8.83, "resistivity_times_mean_free_path_along_worst_axis_1e-16_ohm_m2": 11.1}, "structure": {"cell": {"a": 3.637, "c": 7.442}, "sites": [["Cr", "2a", 0, 0, 0], ["Ni", "2b", 0, 0, 0.5], ["Ni", "2c", 0, 0.5, 0.25], ["Pt", "2d", 0, 0.5, 0.75]], "relaxed_in": "r²SCAN", "starting_structure": "a calculated one from the Alexandria database"}, "ground_state": {"method": "r²SCAN", "program": "dft", "energy_above_hull_meV_per_atom": 76, "magnetic_order": "antiferromagnetic"}, "notes_on_the_results": {"notes": ["The plasma frequency is 4.15 eV in the ab plane and 3.30 along c, with a root mean square of 3.89. On their own k-mesh, these sums have 0.96 states per eV and atom at the Fermi level.", "The resistivity times λ is 8.83 × 10⁻¹⁶ Ω m² in the ab plane and 11.1 along c, with a harmonic mean of 9.47."]}, "run_times": {"this_property": ["r²SCAN single point with band energies, 5 runs (8 atoms, 968 k-points, spin-polarised): from 12 s (bands at 90 k-points) to 37 s (bands at 195 k-points) on 16 vCPUs, summing to 2.4 min.", "BoltzTraP2, band interpolation and Boltzmann transport, 3 runs (8 atoms, 18 bands): from 7 s (90 irreducible k-points) to 8 s (495 irreducible k-points) on 4 vCPUs (Intel Xeon), summing to 22 s.", "Together these used 39 vCPU-minutes."]}}